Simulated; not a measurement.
{"formula": "Hf4C2SbS", "space_group": "P-6m2", "property": "Mössbauer parameters", "of": {"nucleus": "121Sb"}, "method": {"name": "r²SCAN", "program": "dft", "known_error": "In our tests its isomer shifts missed 16 measured ones by 0.5 mm/s on average, and its quadrupole couplings missed 83 measured ones of various elements, three of them Sb's, by 10% in the median."}, "notes": ["The parameters are for atoms at rest. Velocities are for the γ ray of 37.13 keV. The coupling is eQVzz, for the ground level's tabulated quadrupole moment Q of −543 mb (Stone, IAEA, INDC(NDS)-0833, 2021).", "The isomer shift is against InSb, from the density at the nucleus by a straight line that is fitted to the measured shifts of 16 sites. In our tests that line put InSb itself at +0.47 mm/s, and not at zero. How well it ranks similar crystals hasn't been tested.", "Spin–orbit coupling is left out, which can move the gradients at and beside Hf and Sb. In our tests it moved some heavy elements' by next to nothing, and Bi's in Bi₂Se₃ by over half."], "structure": {"cell": {"a": 3.398, "c": 12.864}, "sites": [["Hf", "2g", 0, 0, 0.3598], ["Hf", "2h", "1/3", "2/3", 0.1735], ["C", "2i", "2/3", "1/3", 0.2676], ["Sb", "1a", 0, 0, 0], ["S", "1d", "1/3", "2/3", 0.5]], "relaxed_in": "r²SCAN", "starting_structure": "a calculated one from the Open Quantum Materials Database"}, "values": {"sites": {"Sb": {"isomer_shift_mm_per_s": 0.55, "quadrupole_coupling_mm_per_s": 6.45, "Vzz_1e21_V_per_m2": -14.7, "asymmetry": 0, "Vzz_axis": "along c"}}}, "ground_state": {"method": "r²SCAN", "program": "dft", "energy_above_hull_meV_per_atom": 20, "magnetic_order": "none"}, "notes_on_the_results": {"notes": ["By Löwdin's projections, Sb's valence shell holds 1.54 s and 3.58 p electrons, of which the p orbital along the axis of Vzz holds 1.30 electrons, and the two across it 1.14 each on average. These counts move charge from anions to cations, so they compare only between sites with like neighbours, and to about 0.03 electron. In our tests an imbalance of under 0.2 electron followed the gradient poorly. In a few test crystals an s electron was worth about −19 mm/s of shift, and a p electron +1."]}, "run_times": {"this_property": ["r²SCAN single point with electric field gradients (8 atoms, 4,032 k-points): 27 s on 16 vCPUs (AMD EPYC).", "r²SCAN single point with electric field gradients (8 atoms, 1,805 k-points): 40 s on 4 vCPUs (AMD EPYC).", "r²SCAN single point (8 atoms, 900 k-points): 27 s on 4 vCPUs (AMD EPYC).", "Together these used 12 vCPU-minutes."]}}